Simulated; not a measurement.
{"formula": "LiBeSb", "space_group": "P6_3mc", "property": "lattice thermal conductivity", "of": {"temperature_K": 600}, "method": {"name": "the phonons' Boltzmann equation with three-phonon, four-phonon and isotope scattering, and wave-like tunnelling between branches, on forces from r²SCAN", "program": "The DFT code, phono3py 4.13 and FourPhonon 1.3, with our own scripts for the force constants", "known_error": "In our test of r²SCAN near 300 K on 7 crystals with such strongly damped phonons, it was typically a factor of 1.4 from the measured value, and mostly too low."}, "notes": ["The conductivity is a mean over directions, for the perfect lattice as it is at 0 K, whether or not that survives to this temperature.", "The force constants were fitted to the forces in 124 randomly displaced supercells, with Born charges found by perturbation theory with r²SCAN.", "The strongest bonds set the cubic forces' share, which says little of a loosely held atom.", "The carriers' medians are weighted by the heat that each mode carries, and that of the free path needn't be the product of the other two. These medians follow whichever modes still carry the heat, so more scattering can raise them.", "Branches are counted from the lowest at each wavevector.", "The phonons' mesh has 2,025 wavevectors, and a listed mode's share of the heat is that of all its equivalent wavevectors together. The modes nearest Γ also stand for the longer waves that the mesh misses, so their shares, and those of the lowest frequencies, depend on the mesh. The four-phonon rates are sampled at random, so the lifetime and share of a mode that is scattered mostly that way can be far off.", "Tunnelling between branches is in the conductivity, and is left out of the shares of the heat and of the medians.", "Wavevectors q are in the reciprocal axes of the conventional cell.", "The values leave out spin–orbit coupling.", "The remaining notes are on the crystal's structure and ground state.", "A real form can lie above another if it is made at high pressure or temperature. DFT can also misrank two forms, as r²SCAN puts rutile above anatase, and hcp Co above bcc.", "With spin–orbit coupling a gap in r²SCAN is usually too narrow, so it needn't be nearer the real one than the gap without."], "caution": "Some of these results are doubtful; see the notes after them.", "values": {"conductivity_W_per_m_K": 3.8, "conductivity_by_axis_W_per_m_K": {"a": 3.6, "b": 3.6, "c": 4.2}, "isotopically_pure_conductivity_W_per_m_K": 3.8, "conductivity_in_100_nm_grains_W_per_m_K": 3.0, "conductivity_by_axis_within_one_100_nm_grain_W_per_m_K": {"a": 3.0, "b": 3.0, "c": 3.2}, "frequency_below_which_heat_is_carried_in_100_nm_grains_cm-1": {"50%": 83, "90%": 114}, "percent_of_heat_by_the_lowest_three_branches_in_100_nm_grains": 78, "lattice_thermal_diffusivity_mm2_per_s": 1.6, "isochoric_heat_capacity_MJ_per_m3_K": 2.35, "heat_carriers": {"median_free_path_nm": 16, "median_speed_km_per_s": 2.5, "median_lifetime_ps": 6.6, "percent_of_heat_capacity_that_carries_half_the_heat": 2.2}, "frequency_below_which_heat_is_carried_cm-1": {"50%": 80, "90%": 110}, "percent_of_heat_by_frequency_cm-1": {"0 to 40": 14, "40 to 60": 10, "60 to 80": 27, "80 to 100": 29, "100 to 120": 14, "120 to 140": 4, "over 140": 3}, "percent_of_heat_by_branch": {"1": 21, "2": 28, "3": 32, "4": 8, "5": 6, "6": 2, "7 to 18": 2}, "modes_that_carry_the_most_heat": [{"branch": 3, "at": "q = (0, 0, 1/9)", "equivalent_wavevectors": 2, "frequency_cm-1": 28, "speed_km_per_s": 5.1, "lifetime_ps": 69, "percent_of_heat": 3.5}, {"branch": 2, "at": "q = (1/15, 0, 1/9)", "equivalent_wavevectors": 12, "frequency_cm-1": 29, "speed_km_per_s": 3.3, "lifetime_ps": 26, "percent_of_heat": 3.0}, {"branch": 3, "at": "q = (1/15, 0, 0)", "equivalent_wavevectors": 6, "frequency_cm-1": 33, "speed_km_per_s": 5.2, "lifetime_ps": 17, "percent_of_heat": 2.8}, {"branch": 3, "at": "q = (2/15, 1/15, 1/9)", "equivalent_wavevectors": 24, "frequency_cm-1": 83, "speed_km_per_s": 3.9, "lifetime_ps": 9.8, "percent_of_heat": 2.3}, {"branch": 3, "at": "q = (2/15, 1/15, 0)", "equivalent_wavevectors": 12, "frequency_cm-1": 80, "speed_km_per_s": 3.9, "lifetime_ps": 13, "percent_of_heat": 1.6}, {"branch": 3, "at": "q = (2/15, 1/15, 2/9)", "equivalent_wavevectors": 24, "frequency_cm-1": 92, "speed_km_per_s": 3.7, "lifetime_ps": 7.3, "percent_of_heat": 1.5}, {"branch": 3, "at": "q = (1/15, 1/15, 1/9)", "equivalent_wavevectors": 12, "frequency_cm-1": 60, "speed_km_per_s": 4.6, "lifetime_ps": 7.8, "percent_of_heat": 1.4}, {"branch": 3, "at": "q = (2/15, 0, 1/9)", "equivalent_wavevectors": 12, "frequency_cm-1": 68, "speed_km_per_s": 4.6, "lifetime_ps": 8.2, "percent_of_heat": 1.4}], "heat_capacity_weighted_anharmonic_linewidth_percent_of_frequency": 6.4, "that_linewidth_without_four_phonon_scattering_percent": 2.8, "cubic_forces_at_classical_thermal_displacements_percent_of_harmonic": 28, "four_phonon_percent_of_heat_carrying_phonons_scattering": 26, "tunnelling_percent_of_conductivity": 4}, "structure": {"cell": {"a": 4.162, "c": 6.768}, "sites": [["Li", "2a", 0, 0, 0], ["Be", "2b", "1/3", "2/3", 0.1484], ["Sb", "2b", "1/3", "2/3", 0.7649]], "relaxed_in": "r²SCAN", "starting_structure": "a measured one from the Crystallography Open Database"}, "ground_state": {"method": "r²SCAN", "program": "dft", "energy_above_hull_meV_per_atom": 15, "magnetic_order": "none"}, "notes_on_the_results": {"notes": ["The conductivity would be 40% higher without four-phonon scattering, and 1% lower in the relaxation-time approximation.", "Our own correction for the longest sound waves, which phono3py's mesh samples poorly, gives 6% of the conductivity.", "The grains' walls are taken to scatter every phonon. The conductivity in grains includes 0.15 W/(m K) of tunnelling, which was calculated again with the walls' scattering added to the modes' widths. The values by axis within one grain include tunnelling.", "Tunnelling isn't calculated again for the mean values without four-phonon scattering and with one isotope of each element, but is held at 0.14 W/(m K).", "By the fitted force constants, the lowest optical mode at Γ is 95 cm⁻¹, moving the atoms mostly perpendicular to c, with 96% of its kinetic energy on Sb; and the lowest mode of the waves that double the cell, at A, is 67 cm⁻¹, moving the atoms mostly perpendicular to c, with 91% of its kinetic energy on Sb. A mode can be low because its atoms are heavy, so these shares needn't show which atom is held most loosely.", "At 600 K its phonons are strongly damped. Heat then also shifts their frequencies, which is left out, and can change the value by a third or more.", "A separate calculation of its harmonic spectrum, by frozen waves, found no imaginary mode at its own wavevectors.", "The remaining notes are on the crystal's structure and ground state.", "The crystal lies 15 meV per atom above another structure of this formula, one from the Materials Project in space group F-43m.", "Without spin–orbit coupling, a narrow gap in r²SCAN of a compound of Sb, Te, Hg or Tl can be too wide as well as too narrow."]}, "run_times": {"this_property": ["Drawing of randomly displaced supercells: 1 s on 4 vCPUs (AMD EPYC).", "r²SCAN single point, 124 runs: from 7 s (18 atoms, 18 k-points) to 21 s (30 atoms, 18 k-points) on 4 vCPUs (AMD EPYC), summing to 25 min.", "r²SCAN single point, 4 runs: from 5 s (18 atoms, 4×4×4 k-mesh) to 13 s (30 atoms, 48 k-points) on 16 vCPUs (AMD EPYC), summing to 36 s.", "r²SCAN DFPT permittivity and Born charges with their ground state (6 atoms, 320 k-points, 847-point k-mesh for the density and further k-points of its own for the field's response): 37 s on 4 vCPUs (AMD EPYC).", "phono3py and FourPhonon, phonon Boltzmann transport with three-phonon scattering and randomly sampled four-phonon processes, after a fit of force constants to given forces (6 atoms, 2,025 three-phonon q-points): 2.2 min on 16 vCPUs (AMD EPYC).", "Together these used 2.4 vCPU-hours."]}}